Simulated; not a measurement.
{"formula": "RbAg2TeBr8", "space_group": "P-1", "property": "magnetic ground state among collinear orders", "method": {"name": "r²SCAN+rVV10", "program": "dft", "known_error": "On insulators without a U in our tests, it told rightly whether a magnet has a net moment or is an antiferromagnet in 124 of 135, missed measured ordered moments by 0.4 μB on average, and gave an order to 9 of 22 that really have none. Its competing phases and elements may have used any of our builds. Put on one zero, their energies agreed within 0.13 meV per atom in nine of ten, but about one magnetic run in fifty ended in another state."}, "notes": ["The moments are spins alone, and a site's is that within a sphere whose radius is about 0.4 of its atom's shortest bond.", "A label such as Br3 counts that element's sites, in the structure's order.", "The values with spin–orbit coupling rest on a further run, with no atom moved and the spins started along c. All the others leave it out."], "caution": "Some of these results are doubtful; see the notes after them.", "values": {"magnetic_order": "antiferromagnetic", "kind_of_order_is_decided_in_this_method": true, "net_moment_μB_per_formula_unit": 0.0, "site_moments_μB": {"Ag": [0.14, -0.14], "Br3": [0.04, -0.04], "Br4": [0.21, -0.21]}, "with_spin_orbit": {"sizes_of_spin_moments_μB": {"Br": {"from": 0.0, "to": 0.2}}}, "without_it_on_the_same_k_points": {"sizes_of_spin_moments_μB": {"Br": {"from": 0.0, "to": 0.21}}}, "list_of_orders": [{"order": "spins opposed in all of the Br4–Br4 pairs at 6.75 Å and none at 7.66 Å", "energy_meV_per_magnetic_atom": -0.9}, {"order": "the ground state's order (spins opposed in none of the Br4–Br4 pairs at 6.75 Å and all at 7.66 Å)", "energy_meV_per_magnetic_atom": -0.8}, {"order": "parallel spins", "energy_meV_per_magnetic_atom": 0}, {"order": "no moments", "energy_meV_per_magnetic_atom": 14.3}]}, "structure": {"cell": {"a": 6.749, "b": 6.577, "c": 8.904, "alpha": 76.37, "beta": 80.72, "gamma": 81.47}, "sites": [["Rb", "1a", 0, 0, 0], ["Ag", "2i", 0.4705, 0.5326, 0.2134], ["Te", "1g", 0, 0.5, 0.5], ["Br", "2i", 0.0826, 0.5465, 0.7813], ["Br", "2i", 0.1858, 0.8406, 0.345], ["Br", "2i", 0.3633, 0.2621, 0.4786], ["Br", "2i", 0.4911, 0.2145, 0.0621]], "relaxed_in": "r²SCAN+rVV10", "starting_structure": "a calculated one from the Alexandria database"}, "ground_state": {"method": "r²SCAN+rVV10", "program": "dft", "energy_above_hull_meV_per_atom": 57}, "notes_on_the_results": {"notes": ["By their coarse meshes of k-points, the list's energies can be several meV off.", "The crystal's relaxation moved far from the starting structure.", "Spins are parallel out to 3.87 Å, and opposed in all of the Ag–Ag pairs at 5.10 Å and in none at 6.45 Å. The spins form (001) layers 3.7 to 4.9 Å apart, two up and two down.", "This is the lowest state found from 16 collinear starts. The list's distances and energies, per Ag, are from rougher runs with fewer k-points, on the structure relaxed from parallel spins. With the full k-points, and relaxed only where that promised a gain, this state lies 1.0 meV per Ag below parallel spins. Relaxing this order promised next to no gain, so its structure is the one to which the parallel start relaxed. The order that is lowest in the list ends 0.2 meV per Ag above this one.", "In r²SCAN+rVV10, a gap as narrow as this crystal's is often half the real one, or less."]}}